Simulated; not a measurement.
{"material": "NbIr₃ on Ge(110)", "family": "metallic compounds on silicon and germanium", "design": {"semiconductor": "Ge", "face": "(110)", "contact": "NbIr3"}, "name": "NbIr₃ on Ge(110)", "semiconductor": "Ge", "semiconductor_face": "(110)", "contact": "NbIr3", "contact_structure": "relaxed from COD 1538111", "contact_space_group": "Pm-3m", "spin": "none, so any magnetic order is left out", "terminating_element": null, "segregated_element": null, "method": "Periodic cells of alternating semiconductor and contact, each with two interfaces and its own orientation of the contact, which takes the strain. The learned potential PET-MAD chose each cell's endings and arrangement. Our DFT code then relaxed all but the semiconductor's middle in r²SCAN (PAW, 480 eV). A barrier joins r²SCAN's Fermi level to the bulk's HSE06 band edges through the electrostatic potential in that middle, with spin–orbit coupling in the valence edge. It and the interface energy are means of the cell's two interfaces. The interface energy is against the bulk semiconductor and the strained contact, whose strain energy is the learned potential's, at the chemical potentials given, which are in the middle of any range that is left free, and against the pure element for any added atoms. That with no reservoir has each cell at the potentials that favour it least, of those that the two crystals allow. A relaxation has settled once its forces are under 0.12 eV/Å and the next step promises under 0.03 eV, or once they are under 0.35 eV/Å and two steps have gained under 0.03 eV.", "check_against_measurements": {"summary": "This method failed its comparison with measurements on such contacts. Against published barriers of 12 compound contacts on Si and Ge, half of them sputtered nitrides and most with one reading, it was 0.30 eV off (root mean square). The difference between two contacts was 0.36 eV off, which is worse than the 0.26 eV of predicting none, and had the right sign in only 7 of 18 pairs that differ by 0.2 eV or more. Three of the nitrides, including the worst miss, had an amorphous layer at the interface, which the calculation lacks, but it fails without them too. SiGe and interface energies are unchecked. So these values are this method's, and aren't known to be a real contact's.", "properties": {}}, "known_limit": "In the comparison with measurements, six of the seven contacts on Ge whose electron barriers were calculated under 0.35 eV measure 0.49 to 0.60 eV. So a low calculated electron barrier on Ge, or a high one for holes, is probably not a real contact's.", "notes": ["every interface is clean and at 0 K; the search lets the outer 3 to 4 Å of each crystal mix, which for a reactive metal can take up most or all of the contact, as that may be only 11 Å thick", "the search is short and can miss the lowest arrangement, and the barriers have no image lowering or band bending", "the k-mesh is shifted to leave out the zone's centre, so states at a band's very edge aren't sampled; a negative barrier means that the Fermi level lies in the band, and its size is rough", "VASP supplied the band edges' small steps from the k-mesh to the true extrema, and the spin–orbit shift"], "caution": "Some of these results are doubtful; see the notes after them.", "electron_barrier_eV": 0.51, "hole_barrier_eV": 0.14, "hse06_band_gap_eV": 0.65, "interface_energy_J_per_m2": 0.93, "interface_energy_with_no_reservoir_J_per_m2": 1.28, "values_are": "means over the cells", "cells_without_a_result": 0, "barrier_standard_error_eV": 0.1, "barrier_standard_error_is": "from the difference between a cell's two interfaces", "chemical_potentials_against_the_elements_eV": {"Ge": 0.0, "Nb": -1.35, "Ir": -0.45}, "cells": [{"contact_face": "(100)", "contact_strains_percent": [2.9, -3.0], "area_angstrom2": 91.1, "formula": "Ge112Ir66Nb18", "electron_barrier_eV": 0.59, "hole_barrier_eV": 0.06, "interface_energy_J_per_m2": 0.78, "rough_electron_barriers_at_the_semiconductors_upper_and_lower_faces_from_the_field_in_its_middle_eV": [0.4, 0.78], "depth_of_the_deepest_atom_whose_bonding_differs_from_the_bulks_angstrom": 3.8, "k_mesh": [4, 2, 1], "largest_force_eV_per_angstrom": 0.117, "relaxation_settled": true, "thickest_mixed_layer_angstrom": 0.0, "contact_atoms": 84, "contact_atoms_over_3.6_angstrom_from_the_semiconductors": 48, "structure_from_the_learned_potential": {"lattice_angstrom": [[8.027, 0.0, 0.0], [0.0, 11.351, 0.0], [-2.406, -5.27, 41.449]], "species": ["Ir", "Ir", "Ir", "Ir", "Ir", "Ir", "Nb", "Nb", "Nb", "Nb", "Nb", "Nb", "Ir", "Ir", "Ir", "Ir", "Ir", "Ir", "Ir", "Ir", "Ir", "Ir", "Ir", "Ir", "Ge", "Ge", "Ge", "Ge", "Ge", "Ge", "Ge", "Ge", "Ge", "Ge", "Ge", "Ge", "Ge", "Ge", "Ge", "Ge", "Ge", "Ge", "Ge", "Ge", "Ge", "Ge", "Ge", "Ge", "Ge", "Ge", "Ge", "Ge", "Ge", "Ge", "Ge", "Ge", "Ge", "Ge", "Ge", "Ge", "Ge", "Ge", "Ge", "Ge", "Ge", "Ge", "Ge", "Ge", "Ge", "Ge", "Ge", "Ge", "Ge", "Ge", "Ge", "Ge", "Ge", "Ge", "Ge", "Ge", "Ge", "Ge", "Ge", "Ge", "Ge", "Ge", "Ge", "Ge", "Ge", "Ge", "Ge", "Ge", "Ge", "Ge", "Ge", "Ge", "Ge", "Ge", "Ge", "Ge", "Ge", "Ge", "Ge", "Ge", "Ge", "Ge", "Ge", "Ge", "Ge", "Ge", "Ge", "Ge", "Ge", "Ge", "Ge", "Ge", "Ge", "Ge", "Ge", "Ge", "Ge", "Ge", "Ge", "Ge", "Ge", "Ge", "Ge", "Ge", "Ge", "Ge", "Ge", "Ge", "Ge", "Ge", "Ge", "Ge", "Ir", "Ir", "Ir", "Ir", "Ir", "Ir", "Ir", "Ir", "Ir", "Ir", "Ir", "Ir", "Nb", "Nb", "Nb", "Nb", "Nb", "Nb", "Ir", "Ir", "Ir", "Ir", "Ir", "Ir", "Ir", "Ir", "Ir", "Ir", "Ir", "Ir", "Ir", "Ir", "Ir", "Ir", "Ir", "Ir", "Nb", "Nb", "Nb", "Nb", "Nb", "Nb", "Ir", "Ir", "Ir", "Ir", "Ir", "Ir", "Ir", "Ir", "Ir", "Ir", "Ir", "Ir", "Ir", "Ir", "Ir", "Ir", "Ir", "Ir"], "cartesian_positions_angstrom": [[7.995, 8.352, -15.784], [4.034, 8.354, -15.78], [7.993, 0.799, -15.71], [7.996, 4.551, -15.697], [4.033, 4.553, -15.696], [4.037, 0.794, -15.706], [6.014, 10.29, -15.77], [1.999, 10.248, -15.747], [6.016, 6.424, -15.742], [1.999, 6.451, -15.739], [2.002, 2.687, -15.71], [6.013, 2.681, -15.653], [2.0, 8.349, -13.983], [6.019, 8.405, -13.982], [2.003, 0.773, -13.906], [2.003, 4.582, -13.856], [8.03, 10.197, -13.796], [8.02, 6.512, -13.788], [4.012, 6.514, -13.783], [4.005, 10.194, -13.777], [4.02, 2.657, -13.678], [8.014, 2.656, -13.679], [6.018, 0.725, -13.724], [6.016, 4.598, -13.645], [8.33, 0.676, -12.169], [6.012, 6.713, -12.241], [3.691, 0.681, -12.165], [8.253, 4.62, -12.158], [3.776, 4.619, -12.154], [8.474, 8.343, -12.071], [3.526, 8.331, -12.064], [6.015, 2.635, -12.074], [6.01, 10.089, -12.014], [2.018, 7.236, -10.064], [8.175, 5.556, -9.852], [8.302, 0.687, -9.659], [6.023, 6.762, -9.815], [3.725, 0.694, -9.659], [6.014, 1.634, -9.782], [3.877, 5.55, -9.843], [2.009, 2.383, -8.271], [6.019, 8.577, -8.114], [3.991, 10.042, -8.137], [8.048, 10.036, -8.137], [2.008, 8.584, -8.022], [0.177, 4.122, -7.912], [6.024, 3.033, -7.854], [3.848, 4.119, -7.906], [6.02, 7.095, -6.02], [6.02, 1.419, -6.02], [2.007, 7.095, -6.02], [2.007, 1.419, -6.02], [0.0, 0.0, -6.02], [0.0, 5.676, -6.02], [4.013, 0.0, -6.02], [4.013, 5.676, -6.02], [0.0, 9.932, -4.013], [0.0, 4.257, -4.013], [4.013, 9.932, -4.013], [4.013, 4.257, -4.013], [2.007, 2.838, -4.013], [2.007, 8.514, -4.013], [6.02, 2.838, -4.013], [6.02, 8.514, -4.013], [2.007, 1.419, -2.007], [2.007, 7.095, -2.007], [6.02, 1.419, -2.007], [6.02, 7.095, -2.007], [4.013, 5.676, -2.007], [4.013, 0.0, -2.007], [0.0, 5.676, -2.007], [0.0, 0.0, -2.007], [4.013, 4.257, 0.0], [4.013, 9.932, 0.0], [0.0, 4.257, 0.0], [0.0, 9.932, 0.0], [6.02, 8.514, 0.0], [6.02, 2.838, 0.0], [2.007, 8.514, 0.0], [2.007, 2.838, 0.0], [6.02, 7.095, 2.007], [6.02, 1.419, 2.007], [2.007, 7.095, 2.007], [2.007, 1.419, 2.007], [0.0, 0.0, 2.007], [0.0, 5.676, 2.007], [4.013, 0.0, 2.007], [4.013, 5.676, 2.007], [0.0, 9.932, 4.013], [0.0, 4.257, 4.013], [4.013, 9.932, 4.013], [4.013, 4.257, 4.013], [2.007, 2.838, 4.013], [2.007, 8.514, 4.013], [6.02, 2.838, 4.013], [6.02, 8.514, 4.013], [2.007, 1.419, 6.02], [2.007, 7.095, 6.02], [6.02, 1.419, 6.02], [6.02, 7.095, 6.02], [4.013, 5.676, 6.02], [4.013, 0.0, 6.02], [0.0, 5.676, 6.02], [0.0, 0.0, 6.02], [0.011, 4.216, 8.007], [6.003, 8.57, 7.997], [4.024, 4.216, 8.007], [1.99, 8.57, 7.997], [3.997, 9.979, 8.068], [8.01, 9.979, 8.068], [2.016, 2.777, 8.073], [6.03, 2.777, 8.073], [3.998, 5.775, 9.891], [8.011, 5.775, 9.891], [6.026, 7.149, 9.973], [2.012, 7.149, 9.973], [6.011, 1.334, 10.113], [1.998, 1.334, 10.113], [4.027, 11.258, 10.204], [0.013, 11.258, 10.204], [7.832, 4.379, 11.843], [3.819, 4.379, 11.843], [5.828, 2.982, 11.917], [1.814, 2.982, 11.917], [2.151, 8.35, 12.109], [6.164, 8.35, 12.109], [4.22, 9.85, 12.278], [0.207, 9.85, 12.278], [3.668, 5.014, 14.234], [7.682, 5.014, 14.234], [5.71, 7.172, 14.293], [1.697, 7.172, 14.293], [1.658, 2.77, 14.35], [5.672, 2.77, 14.35], [1.395, 10.653, 14.425], [5.408, 10.653, 14.425], [1.64, 4.973, 15.727], [5.654, 4.973, 15.727], [3.636, 3.051, 15.899], [7.649, 3.052, 15.9], [3.642, 6.902, 15.908], [7.655, 6.902, 15.908], [1.605, 1.134, 16.043], [5.619, 1.134, 16.043], [1.61, 8.798, 16.051], [5.623, 8.798, 16.051], [3.569, 10.646, 16.07], [7.582, 10.646, 16.07], [3.63, 4.973, 17.826], [7.644, 4.974, 17.826], [3.608, 8.76, 17.883], [7.622, 8.76, 17.882], [3.608, 1.186, 17.886], [7.621, 1.185, 17.887], [5.633, 3.116, 17.849], [1.62, 3.116, 17.849], [1.626, 6.819, 17.852], [5.639, 6.819, 17.852], [5.575, 10.648, 17.969], [1.562, 10.648, 17.969], [3.617, 3.096, 19.841], [3.599, 10.646, 19.881], [3.618, 6.848, 19.84], [7.63, 3.096, 19.84], [7.612, 10.645, 19.882], [7.632, 6.849, 19.84], [5.617, 1.208, 19.865], [5.618, 8.736, 19.861], [5.624, 4.972, 19.834], [1.602, 1.207, 19.865], [1.603, 8.736, 19.862], [1.61, 4.972, 19.834], [3.608, 1.191, 21.797], [3.609, 8.751, 21.794], [3.612, 4.978, 21.788], [7.622, 1.194, 21.798], [7.621, 8.75, 21.81], [7.626, 4.977, 21.788], [5.617, 3.088, 21.797], [5.614, 10.64, 21.811], [5.619, 6.862, 21.802], [1.603, 3.088, 21.796], [1.596, 10.64, 21.813], [1.601, 6.863, 21.803], [3.611, 3.08, 23.726], [3.61, 10.631, 23.756], [3.612, 6.885, 23.74], [7.625, 3.081, 23.728], [7.624, 10.642, 23.753], [7.626, 6.87, 23.752], [5.612, 1.179, 23.746], [5.613, 8.756, 23.773], [5.617, 4.983, 23.744], [1.608, 1.18, 23.747], [1.608, 8.754, 23.775], [1.606, 4.983, 23.744]]}, "structure_relaxed_in_r2scan": {"lattice_angstrom": [[8.027, 0.0, 0.0], [0.0, 11.351, 0.0], [-2.404, -5.281, 41.43]], "species": ["Ir", "Ir", "Ir", "Ir", "Ir", "Ir", "Nb", "Nb", "Nb", "Nb", "Nb", "Nb", "Ir", "Ir", "Ir", "Ir", "Ir", "Ir", "Ir", "Ir", "Ir", "Ir", "Ir", "Ir", "Ge", "Ge", "Ge", "Ge", "Ge", "Ge", "Ge", "Ge", "Ge", "Ge", "Ge", "Ge", "Ge", "Ge", "Ge", "Ge", "Ge", "Ge", "Ge", "Ge", "Ge", "Ge", "Ge", "Ge", "Ge", "Ge", "Ge", "Ge", "Ge", "Ge", "Ge", "Ge", "Ge", "Ge", "Ge", "Ge", "Ge", "Ge", "Ge", "Ge", "Ge", "Ge", "Ge", "Ge", "Ge", "Ge", "Ge", "Ge", "Ge", "Ge", "Ge", "Ge", "Ge", "Ge", "Ge", "Ge", "Ge", "Ge", "Ge", "Ge", "Ge", "Ge", "Ge", "Ge", "Ge", "Ge", "Ge", "Ge", "Ge", "Ge", "Ge", "Ge", "Ge", "Ge", "Ge", "Ge", "Ge", "Ge", "Ge", "Ge", "Ge", "Ge", "Ge", "Ge", "Ge", "Ge", "Ge", "Ge", "Ge", "Ge", "Ge", "Ge", "Ge", "Ge", "Ge", "Ge", "Ge", "Ge", "Ge", "Ge", "Ge", "Ge", "Ge", "Ge", "Ge", "Ge", "Ge", "Ge", "Ge", "Ge", "Ge", "Ge", "Ir", "Ir", "Ir", "Ir", "Ir", "Ir", "Ir", "Ir", "Ir", "Ir", "Ir", "Ir", "Nb", "Nb", "Nb", "Nb", "Nb", "Nb", "Ir", "Ir", "Ir", "Ir", "Ir", "Ir", "Ir", "Ir", "Ir", "Ir", "Ir", "Ir", "Ir", "Ir", "Ir", "Ir", "Ir", "Ir", "Nb", "Nb", "Nb", "Nb", "Nb", "Nb", "Ir", "Ir", "Ir", "Ir", "Ir", "Ir", "Ir", "Ir", "Ir", "Ir", "Ir", "Ir", "Ir", "Ir", "Ir", "Ir", "Ir", "Ir"], "cartesian_positions_angstrom": [[7.994, 8.366, -15.794], [4.037, 8.367, -15.793], [7.987, 0.804, -15.723], [7.997, 4.561, -15.713], [4.03, 4.561, -15.712], [4.045, 0.803, -15.722], [6.016, 10.281, -15.748], [2.003, 10.27, -15.73], [6.014, 6.441, -15.728], [2.002, 6.442, -15.716], [2.002, 2.696, -15.678], [6.014, 2.693, -15.662], [2.0, 8.365, -14.005], [6.015, 8.39, -13.982], [2.002, 0.779, -13.907], [2.001, 4.594, -13.852], [8.016, 10.214, -13.789], [8.018, 6.511, -13.786], [4.012, 6.51, -13.784], [4.015, 10.213, -13.783], [4.03, 2.668, -13.685], [8.0, 2.668, -13.685], [6.015, 0.75, -13.78], [6.015, 4.609, -13.667], [8.354, 0.692, -12.165], [6.016, 6.732, -12.225], [3.676, 0.693, -12.164], [8.265, 4.627, -12.156], [3.767, 4.626, -12.156], [8.509, 8.349, -12.104], [3.513, 8.346, -12.105], [6.016, 2.624, -12.071], [6.02, 10.104, -11.99], [2.013, 7.203, -10.019], [8.172, 5.534, -9.841], [8.312, 0.699, -9.656], [6.021, 6.742, -9.799], [3.723, 0.699, -9.655], [6.017, 1.618, -9.789], [3.873, 5.529, -9.838], [2.008, 2.36, -8.274], [6.019, 8.58, -8.114], [3.991, 10.042, -8.132], [8.047, 10.041, -8.133], [2.006, 8.591, -8.01], [0.189, 4.101, -7.9], [6.021, 3.039, -7.857], [3.828, 4.099, -7.898], [6.02, 7.095, -6.02], [6.02, 1.419, -6.02], [2.007, 7.095, -6.02], [2.007, 1.419, -6.02], [0.0, 0.0, -6.02], [0.0, 5.676, -6.02], [4.013, 0.0, -6.02], [4.013, 5.676, -6.02], [0.0, 9.932, -4.013], [0.0, 4.257, -4.013], [4.013, 9.932, -4.013], [4.013, 4.257, -4.013], [2.007, 2.838, -4.013], [2.007, 8.514, -4.013], [6.02, 2.838, -4.013], [6.02, 8.514, -4.013], [2.007, 1.419, -2.007], [2.007, 7.095, -2.007], [6.02, 1.419, -2.007], [6.02, 7.095, -2.007], [4.013, 5.676, -2.007], [4.013, 0.0, -2.007], [0.0, 5.676, -2.007], [0.0, 0.0, -2.007], [4.013, 4.257, 0.0], [4.013, 9.932, 0.0], [0.0, 4.257, 0.0], [0.0, 9.932, 0.0], [6.02, 8.514, 0.0], [6.02, 2.838, 0.0], [2.007, 8.514, 0.0], [2.007, 2.838, 0.0], [6.02, 7.095, 2.007], [6.02, 1.419, 2.007], [2.007, 7.095, 2.007], [2.007, 1.419, 2.007], [0.0, 0.0, 2.007], [0.0, 5.676, 2.007], [4.013, 0.0, 2.007], [4.013, 5.676, 2.007], [0.0, 9.932, 4.013], [0.0, 4.257, 4.013], [4.013, 9.932, 4.013], [4.013, 4.257, 4.013], [2.007, 2.838, 4.013], [2.007, 8.514, 4.013], [6.02, 2.838, 4.013], [6.02, 8.514, 4.013], [2.007, 1.419, 6.02], [2.007, 7.095, 6.02], [6.02, 1.419, 6.02], [6.02, 7.095, 6.02], [4.013, 5.676, 6.02], [4.013, 0.0, 6.02], [0.0, 5.676, 6.02], [0.0, 0.0, 6.02], [0.025, 4.211, 8.011], [6.001, 8.573, 7.992], [4.039, 4.211, 8.011], [1.988, 8.573, 7.992], [3.992, 9.973, 8.057], [8.006, 9.973, 8.057], [2.028, 2.782, 8.07], [6.042, 2.781, 8.07], [4.014, 5.772, 9.891], [8.027, 5.772, 9.891], [6.044, 7.142, 9.955], [2.031, 7.142, 9.954], [6.011, 1.34, 10.11], [1.998, 1.34, 10.109], [4.027, 11.264, 10.183], [0.014, 11.265, 10.183], [7.807, 4.383, 11.844], [3.793, 4.383, 11.844], [5.804, 2.992, 11.916], [1.79, 2.991, 11.916], [2.191, 8.331, 12.081], [6.203, 8.334, 12.082], [4.278, 9.847, 12.243], [0.267, 9.845, 12.241], [3.669, 5.014, 14.224], [7.682, 5.014, 14.223], [5.711, 7.196, 14.29], [1.698, 7.196, 14.289], [1.666, 2.755, 14.342], [5.68, 2.755, 14.342], [1.393, 10.653, 14.426], [5.411, 10.654, 14.426], [1.642, 4.979, 15.687], [5.656, 4.979, 15.687], [3.632, 3.067, 15.926], [7.646, 3.068, 15.927], [3.637, 6.894, 15.925], [7.65, 6.892, 15.927], [1.588, 1.144, 16.044], [5.602, 1.144, 16.044], [1.6, 8.792, 16.047], [5.614, 8.792, 16.048], [3.564, 10.64, 16.059], [7.578, 10.641, 16.062], [3.624, 4.974, 17.831], [7.637, 4.974, 17.836], [3.609, 8.761, 17.836], [7.622, 8.759, 17.836], [3.605, 1.182, 17.836], [7.618, 1.183, 17.838], [5.628, 3.12, 17.857], [1.616, 3.12, 17.856], [1.618, 6.822, 17.858], [5.632, 6.822, 17.859], [5.577, 10.649, 17.976], [1.562, 10.649, 17.976], [3.615, 3.098, 19.841], [3.6, 10.65, 19.862], [3.616, 6.845, 19.84], [7.628, 3.098, 19.844], [7.614, 10.647, 19.867], [7.63, 6.847, 19.845], [5.612, 1.209, 19.854], [5.614, 8.736, 19.853], [5.621, 4.972, 19.822], [1.601, 1.209, 19.855], [1.602, 8.736, 19.854], [1.61, 4.972, 19.822], [3.608, 1.189, 21.782], [3.609, 8.752, 21.778], [3.614, 4.977, 21.787], [7.622, 1.192, 21.786], [7.622, 8.75, 21.788], [7.627, 4.975, 21.79], [5.618, 3.089, 21.784], [5.616, 10.641, 21.791], [5.619, 6.863, 21.791], [1.608, 3.09, 21.784], [1.603, 10.641, 21.791], [1.608, 6.863, 21.791], [3.612, 3.08, 23.713], [3.61, 10.633, 23.743], [3.612, 6.882, 23.728], [7.625, 3.079, 23.708], [7.623, 10.636, 23.731], [7.625, 6.876, 23.727], [5.612, 1.176, 23.735], [5.616, 8.757, 23.753], [5.619, 4.984, 23.731], [1.608, 1.176, 23.735], [1.606, 8.757, 23.754], [1.605, 4.983, 23.731]]}}, {"contact_face": "(100)", "contact_strains_percent": [2.9, -3.0], "area_angstrom2": 91.1, "formula": "Ge104Ir66Nb18", "electron_barrier_eV": 0.38, "hole_barrier_eV": 0.27, "interface_energy_J_per_m2": 0.7, "k_mesh": [6, 2, 1], "largest_force_eV_per_angstrom": 0.068, "relaxation_settled": true, "thickest_mixed_layer_angstrom": 0.0, "contact_atoms": 84, "contact_atoms_over_3.6_angstrom_from_the_semiconductors": 46, "structure_from_the_learned_potential": {"lattice_angstrom": [[0.0, 5.676, 0.0], [-16.053, 0.0, 0.0], [-0.009, 0.003, 39.615]], "species": ["Ir", "Ir", "Ir", "Nb", "Ir", "Ir", "Ir", "Nb", "Nb", "Nb", "Nb", "Nb", "Ir", "Ir", "Ir", "Ir", "Ir", "Ir", "Ir", "Ir", "Ir", "Ir", "Ir", "Ir", "Ge", "Ge", "Ge", "Ge", "Ge", "Ge", "Ge", "Ge", "Ge", "Ge", "Ge", "Ge", "Ge", "Ge", "Ge", "Ge", "Ge", "Ge", "Ge", "Ge", "Ge", "Ge", "Ge", "Ge", "Ge", "Ge", "Ge", "Ge", "Ge", "Ge", "Ge", "Ge", "Ge", "Ge", "Ge", "Ge", "Ge", "Ge", "Ge", "Ge", "Ge", "Ge", "Ge", "Ge", "Ge", "Ge", "Ge", "Ge", "Ge", "Ge", "Ge", "Ge", "Ge", "Ge", "Ge", "Ge", "Ge", "Ge", "Ge", "Ge", "Ge", "Ge", "Ge", "Ge", "Ge", "Ge", "Ge", "Ge", "Ge", "Ge", "Ge", "Ge", "Ge", "Ge", "Ge", "Ge", "Ge", "Ge", "Ge", "Ge", "Ge", "Ge", "Ge", "Ge", "Ge", "Ge", "Ge", "Ge", "Ge", "Ge", "Ge", "Ge", "Ge", "Ge", "Ge", "Ge", "Ge", "Ge", "Ge", "Ge", "Ge", "Ge", "Ge", "Ge", "Ir", "Ir", "Ir", "Ir", "Ir", "Ir", "Ir", "Ir", "Ir", "Ir", "Ir", "Ir", "Nb", "Nb", "Nb", "Nb", "Nb", "Ir", "Ir", "Ir", "Nb", "Ir", "Ir", "Ir", "Ir", "Ir", "Ir", "Ir", "Ir", "Ir", "Ir", "Ir", "Ir", "Ir", "Ir", "Ir", "Nb", "Nb", "Nb", "Nb", "Nb", "Nb", "Ir", "Ir", "Ir", "Ir", "Ir", "Ir", "Ir", "Ir", "Ir", "Ir", "Ir", "Ir", "Ir", "Ir", "Ir", "Ir", "Ir", "Ir"], "cartesian_positions_angstrom": [[-12.035, 4.932, -15.977], [-9.36, 2.12, -15.939], [-14.71, 2.12, -15.939], [-4.007, 4.956, -15.94], [-6.678, 4.94, -15.848], [-1.34, 4.943, -15.846], [-4.009, 2.122, -15.84], [-12.035, 2.106, -15.906], [-14.708, 4.958, -15.89], [-9.362, 4.958, -15.889], [-1.311, 2.124, -15.862], [-6.705, 2.125, -15.863], [-13.356, 0.675, -14.074], [-10.714, 0.676, -14.067], [-13.355, 3.55, -14.054], [-10.714, 3.55, -14.058], [-2.679, 0.689, -13.938], [-8.062, 0.734, -13.961], [-5.338, 0.684, -13.937], [-16.006, 0.734, -13.954], [-5.332, 3.555, -13.918], [-2.684, 3.554, -13.912], [-16.004, 3.493, -13.935], [-8.065, 3.489, -13.927], [-12.035, 4.929, -12.479], [-14.452, 2.124, -12.418], [-9.618, 2.124, -12.416], [-1.498, 2.132, -12.328], [-6.508, 2.134, -12.328], [-4.011, 4.958, -12.298], [-7.01, 4.946, -12.318], [-1.014, 4.941, -12.32], [-12.037, 5.662, -10.133], [-9.935, 1.315, -10.108], [-14.142, 1.312, -10.109], [-4.011, 0.166, -10.012], [-7.881, 5.568, -10.0], [-0.144, 5.568, -9.999], [-1.955, 1.526, -9.946], [-6.068, 1.524, -9.943], [-10.028, 2.778, -8.093], [-14.051, 2.778, -8.094], [-12.039, 4.235, -8.097], [-4.012, 4.337, -8.055], [-8.037, 4.21, -7.987], [-16.043, 4.21, -7.986], [-2.028, 2.909, -7.964], [-5.999, 2.91, -7.964], [-14.047, 1.419, -6.02], [-10.033, 1.419, -6.02], [-6.02, 1.419, -6.02], [-2.007, 1.419, -6.02], [-12.04, 0.0, -6.02], [-8.027, 0.0, -6.02], [-4.013, 0.0, -6.02], [0.0, 0.0, -6.02], [-12.04, 4.257, -4.013], [-8.027, 4.257, -4.013], [-4.013, 4.257, -4.013], [0.0, 4.257, -4.013], [-10.033, 2.838, -4.013], [-6.02, 2.838, -4.013], [-2.007, 2.838, -4.013], [-14.047, 2.838, -4.013], [-10.033, 1.419, -2.007], [-6.02, 1.419, -2.007], [-2.007, 1.419, -2.007], [-14.047, 1.419, -2.007], [-8.027, 0.0, -2.007], [-4.013, 0.0, -2.007], [0.0, 0.0, -2.007], [-12.04, 0.0, -2.007], [-8.027, 4.257, 0.0], [-4.013, 4.257, 0.0], [0.0, 4.257, 0.0], [-12.04, 4.257, 0.0], [-6.02, 2.838, 0.0], [-2.007, 2.838, 0.0], [-14.047, 2.838, 0.0], [-10.033, 2.838, 0.0], [-6.02, 1.419, 2.007], [-2.007, 1.419, 2.007], [-14.047, 1.419, 2.007], [-10.033, 1.419, 2.007], [-4.013, 0.0, 2.007], [0.0, 0.0, 2.007], [-12.04, 0.0, 2.007], [-8.027, 0.0, 2.007], [-4.013, 4.257, 4.013], [0.0, 4.257, 4.013], [-12.04, 4.257, 4.013], [-8.027, 4.257, 4.013], [-2.007, 2.838, 4.013], [-14.047, 2.838, 4.013], [-10.033, 2.838, 4.013], [-6.02, 2.838, 4.013], [-2.007, 1.419, 6.02], [-14.047, 1.419, 6.02], [-10.033, 1.419, 6.02], [-6.02, 1.419, 6.02], [0.0, 0.0, 6.02], [-12.04, 0.0, 6.02], [-8.027, 0.0, 6.02], [-4.013, 0.0, 6.02], [-2.032, 2.908, 7.964], [-6.001, 2.909, 7.965], [-16.047, 4.208, 7.984], [-8.04, 4.209, 7.985], [-4.015, 4.336, 8.055], [-12.041, 4.234, 8.095], [-14.053, 2.779, 8.092], [-10.03, 2.777, 8.093], [-1.959, 1.521, 9.942], [-6.067, 1.518, 9.941], [-0.146, 5.57, 9.993], [-7.882, 5.567, 9.996], [-4.012, 0.16, 10.014], [-9.936, 1.309, 10.106], [-14.142, 1.31, 10.105], [-12.039, 5.659, 10.132], [-1.005, 4.936, 12.311], [-4.014, 4.958, 12.298], [-7.023, 4.939, 12.315], [-1.515, 2.129, 12.324], [-6.51, 2.129, 12.324], [-14.452, 2.116, 12.416], [-9.626, 2.116, 12.416], [-12.04, 4.926, 12.476], [-16.009, 3.485, 13.925], [-8.071, 3.484, 13.928], [-2.69, 3.551, 13.913], [-5.338, 3.553, 13.914], [-2.684, 0.684, 13.939], [-16.011, 0.728, 13.956], [-5.344, 0.68, 13.939], [-8.069, 0.73, 13.958], [-10.721, 3.546, 14.053], [-13.36, 3.547, 14.054], [-13.36, 0.671, 14.07], [-10.719, 0.671, 14.07], [-1.318, 2.124, 15.86], [-6.711, 2.124, 15.861], [-9.368, 4.954, 15.889], [-14.715, 4.954, 15.889], [-12.042, 2.105, 15.906], [-4.015, 2.12, 15.842], [-1.346, 4.939, 15.847], [-6.684, 4.939, 15.849], [-4.014, 4.952, 15.939], [-14.717, 2.117, 15.94], [-9.367, 2.118, 15.941], [-12.042, 4.931, 15.978], [-13.388, 0.693, 17.885], [-10.696, 3.532, 17.889], [-2.678, 0.701, 17.835], [-0.016, 3.535, 17.858], [-8.014, 0.696, 17.857], [-5.351, 3.533, 17.842], [-0.016, 0.693, 17.859], [-13.386, 3.53, 17.891], [-5.35, 0.698, 17.836], [-2.678, 3.529, 17.844], [-10.694, 0.69, 17.887], [-8.014, 3.532, 17.861], [-14.727, 4.953, 19.806], [-12.042, 2.118, 19.806], [-4.015, 4.96, 19.805], [-1.341, 2.116, 19.806], [-9.356, 4.954, 19.806], [-6.688, 2.116, 19.806], [-14.741, 2.109, 19.809], [-12.043, 4.954, 19.809], [-4.017, 2.112, 19.809], [-1.357, 4.954, 19.809], [-9.345, 2.109, 19.809], [-6.676, 4.954, 19.809], [-13.389, 0.696, 21.728], [-10.696, 3.535, 21.725], [-2.679, 0.704, 21.78], [-0.015, 3.538, 21.756], [-8.014, 0.698, 21.757], [-5.351, 3.536, 21.773], [-0.016, 0.694, 21.76], [-13.387, 3.531, 21.727], [-5.352, 0.7, 21.782], [-2.679, 3.531, 21.776], [-10.694, 0.693, 21.731], [-8.015, 3.534, 21.758]]}, "structure_relaxed_in_r2scan": {"lattice_angstrom": [[0.0, 5.676, 0.0], [-16.053, 0.0, 0.0], [-0.003, 0.004, 39.542]], "species": ["Ir", "Ir", "Ir", "Nb", "Ir", "Ir", "Ir", "Nb", "Nb", "Nb", "Nb", "Nb", "Ir", "Ir", "Ir", "Ir", "Ir", "Ir", "Ir", "Ir", "Ir", "Ir", "Ir", "Ir", "Ge", "Ge", "Ge", "Ge", "Ge", "Ge", "Ge", "Ge", "Ge", "Ge", "Ge", "Ge", "Ge", "Ge", "Ge", "Ge", "Ge", "Ge", "Ge", "Ge", "Ge", "Ge", "Ge", "Ge", "Ge", "Ge", "Ge", "Ge", "Ge", "Ge", "Ge", "Ge", "Ge", "Ge", "Ge", "Ge", "Ge", "Ge", "Ge", "Ge", "Ge", "Ge", "Ge", "Ge", "Ge", "Ge", "Ge", "Ge", "Ge", "Ge", "Ge", "Ge", "Ge", "Ge", "Ge", "Ge", "Ge", "Ge", "Ge", "Ge", "Ge", "Ge", "Ge", "Ge", "Ge", "Ge", "Ge", "Ge", "Ge", "Ge", "Ge", "Ge", "Ge", "Ge", "Ge", "Ge", "Ge", "Ge", "Ge", "Ge", "Ge", "Ge", "Ge", "Ge", "Ge", "Ge", "Ge", "Ge", "Ge", "Ge", "Ge", "Ge", "Ge", "Ge", "Ge", "Ge", "Ge", "Ge", "Ge", "Ge", "Ge", "Ge", "Ge", "Ge", "Ir", "Ir", "Ir", "Ir", "Ir", "Ir", "Ir", "Ir", "Ir", "Ir", "Ir", "Ir", "Nb", "Nb", "Nb", "Nb", "Nb", "Ir", "Ir", "Ir", "Nb", "Ir", "Ir", "Ir", "Ir", "Ir", "Ir", "Ir", "Ir", "Ir", "Ir", "Ir", "Ir", "Ir", "Ir", "Ir", "Nb", "Nb", "Nb", "Nb", "Nb", "Nb", "Ir", "Ir", "Ir", "Ir", "Ir", "Ir", "Ir", "Ir", "Ir", "Ir", "Ir", "Ir", "Ir", "Ir", "Ir", "Ir", "Ir", "Ir"], "cartesian_positions_angstrom": [[-12.038, 4.931, -15.946], [-9.357, 2.114, -15.912], [-14.718, 2.114, -15.912], [-4.011, 4.943, -15.897], [-6.68, 4.942, -15.827], [-1.343, 4.943, -15.827], [-4.011, 2.12, -15.807], [-12.038, 2.104, -15.822], [-14.7, 4.943, -15.825], [-9.376, 4.943, -15.824], [-1.318, 2.115, -15.829], [-6.705, 2.114, -15.83], [-13.362, 0.673, -14.051], [-10.714, 0.673, -14.05], [-13.36, 3.536, -14.029], [-10.715, 3.536, -14.029], [-2.674, 0.664, -13.931], [-8.055, 0.723, -13.94], [-5.35, 0.664, -13.929], [-16.022, 0.724, -13.938], [-5.349, 3.577, -13.889], [-2.672, 3.578, -13.885], [-16.018, 3.478, -13.913], [-8.056, 3.477, -13.91], [-12.038, 4.931, -12.468], [-14.458, 2.112, -12.401], [-9.617, 2.112, -12.401], [-1.563, 2.115, -12.315], [-6.458, 2.118, -12.315], [-4.012, 4.972, -12.295], [-7.083, 4.932, -12.271], [-0.94, 4.929, -12.271], [-12.039, 5.661, -10.12], [-9.937, 1.328, -10.086], [-14.141, 1.327, -10.086], [-4.012, 0.145, -9.995], [-7.888, 5.593, -9.953], [-0.136, 5.592, -9.953], [-1.96, 1.512, -9.923], [-6.064, 1.513, -9.923], [-10.024, 2.789, -8.078], [-14.054, 2.789, -8.078], [-12.039, 4.236, -8.089], [-4.012, 4.332, -8.036], [-8.028, 4.203, -7.977], [-16.05, 4.202, -7.977], [-2.032, 2.908, -7.961], [-5.993, 2.908, -7.96], [-14.047, 1.419, -6.02], [-10.033, 1.419, -6.02], [-6.02, 1.419, -6.02], [-2.007, 1.419, -6.02], [-12.04, 0.0, -6.02], [-8.027, 0.0, -6.02], [-4.013, 0.0, -6.02], [0.0, 0.0, -6.02], [-12.04, 4.257, -4.013], [-8.027, 4.257, -4.013], [-4.013, 4.257, -4.013], [0.0, 4.257, -4.013], [-10.033, 2.838, -4.013], [-6.02, 2.838, -4.013], [-2.007, 2.838, -4.013], [-14.047, 2.838, -4.013], [-10.033, 1.419, -2.007], [-6.02, 1.419, -2.007], [-2.007, 1.419, -2.007], [-14.047, 1.419, -2.007], [-8.027, 0.0, -2.007], [-4.013, 0.0, -2.007], [0.0, 0.0, -2.007], [-12.04, 0.0, -2.007], [-8.027, 4.257, 0.0], [-4.013, 4.257, 0.0], [0.0, 4.257, 0.0], [-12.04, 4.257, 0.0], [-6.02, 2.838, 0.0], [-2.007, 2.838, 0.0], [-14.047, 2.838, 0.0], [-10.033, 2.838, 0.0], [-6.02, 1.419, 2.007], [-2.007, 1.419, 2.007], [-14.047, 1.419, 2.007], [-10.033, 1.419, 2.007], [-4.013, 0.0, 2.007], [0.0, 0.0, 2.007], [-12.04, 0.0, 2.007], [-8.027, 0.0, 2.007], [-4.013, 4.257, 4.013], [0.0, 4.257, 4.013], [-12.04, 4.257, 4.013], [-8.027, 4.257, 4.013], [-2.007, 2.838, 4.013], [-14.047, 2.838, 4.013], [-10.033, 2.838, 4.013], [-6.02, 2.838, 4.013], [-2.007, 1.419, 6.02], [-14.047, 1.419, 6.02], [-10.033, 1.419, 6.02], [-6.02, 1.419, 6.02], [0.0, 0.0, 6.02], [-12.04, 0.0, 6.02], [-8.027, 0.0, 6.02], [-4.013, 0.0, 6.02], [-2.033, 2.908, 7.964], [-5.995, 2.908, 7.964], [-16.051, 4.204, 7.981], [-8.029, 4.204, 7.981], [-4.014, 4.333, 8.039], [-12.04, 4.238, 8.093], [-14.055, 2.789, 8.081], [-10.025, 2.789, 8.081], [-1.962, 1.515, 9.931], [-6.066, 1.514, 9.93], [-0.138, 5.594, 9.959], [-7.89, 5.594, 9.959], [-4.014, 0.145, 10.003], [-9.939, 1.331, 10.094], [-14.142, 1.331, 10.094], [-12.041, 5.662, 10.127], [-0.941, 4.934, 12.281], [-4.014, 4.976, 12.306], [-7.088, 4.934, 12.281], [-1.568, 2.12, 12.325], [-6.46, 2.12, 12.325], [-14.46, 2.115, 12.412], [-9.621, 2.115, 12.411], [-12.04, 4.935, 12.478], [-16.022, 3.481, 13.922], [-8.06, 3.481, 13.922], [-2.676, 3.581, 13.899], [-5.353, 3.581, 13.899], [-2.676, 0.668, 13.941], [-16.024, 0.727, 13.951], [-5.352, 0.668, 13.942], [-8.057, 0.727, 13.95], [-10.718, 3.539, 14.041], [-13.364, 3.54, 14.041], [-13.365, 0.676, 14.062], [-10.716, 0.677, 14.062], [-1.321, 2.118, 15.842], [-6.708, 2.118, 15.842], [-9.379, 4.946, 15.837], [-14.703, 4.946, 15.837], [-12.041, 2.107, 15.834], [-4.014, 2.124, 15.819], [-1.346, 4.947, 15.839], [-6.683, 4.947, 15.839], [-4.014, 4.946, 15.91], [-14.722, 2.118, 15.925], [-9.361, 2.118, 15.924], [-12.041, 4.935, 15.958], [-13.389, 0.686, 17.864], [-10.693, 3.533, 17.869], [-2.685, 0.691, 17.808], [-0.018, 3.526, 17.847], [-8.011, 0.699, 17.844], [-5.343, 3.538, 17.814], [-0.018, 0.698, 17.844], [-13.389, 3.533, 17.869], [-5.344, 0.69, 17.808], [-2.686, 3.537, 17.814], [-10.693, 0.686, 17.864], [-8.01, 3.525, 17.847], [-14.723, 4.949, 19.777], [-12.041, 2.112, 19.778], [-4.014, 4.954, 19.778], [-1.342, 2.112, 19.778], [-9.359, 4.949, 19.778], [-6.687, 2.113, 19.778], [-14.73, 2.109, 19.778], [-12.041, 4.95, 19.778], [-4.014, 2.114, 19.778], [-1.35, 4.951, 19.778], [-9.352, 2.109, 19.778], [-6.678, 4.951, 19.778], [-13.389, 0.687, 21.691], [-10.693, 3.534, 21.686], [-2.685, 0.691, 21.747], [-0.018, 3.526, 21.708], [-8.011, 0.699, 21.711], [-5.343, 3.538, 21.741], [-0.018, 0.698, 21.712], [-13.389, 3.533, 21.686], [-5.344, 0.69, 21.748], [-2.686, 3.537, 21.742], [-10.693, 0.686, 21.691], [-8.01, 3.526, 21.708]]}}, {"contact_face": "(110)", "contact_strains_percent": [2.9, 2.9], "area_angstrom2": 45.6, "formula": "Ge50Ir31Nb10", "electron_barrier_eV": 0.45, "hole_barrier_eV": 0.2, "interface_energy_J_per_m2": 1.04, "rough_electron_barriers_at_the_semiconductors_upper_and_lower_faces_from_the_field_in_its_middle_eV": [0.12, 0.78], "k_mesh": [4, 4, 1], "largest_force_eV_per_angstrom": 0.04, "relaxation_settled": true, "thickest_mixed_layer_angstrom": 0.3, "contact_atoms": 41, "contact_atoms_over_3.6_angstrom_from_the_semiconductors": 24, "structure_from_the_learned_potential": {"lattice_angstrom": [[4.013, 5.676, 0.0], [-4.013, 5.676, 0.0], [-0.003, 4.679, 38.797]], "species": ["Ir", "Ir", "Ir", "Ir", "Ir", "Ir", "Nb", "Nb", "Ir", "Ir", "Ir", "Ir", "Ge", "Ge", "Ge", "Ge", "Ge", "Ge", "Ge", "Ge", "Ge", "Ge", "Ge", "Ge", "Ge", "Ge", "Ge", "Ge", "Ge", "Ge", "Ge", "Ge", "Ge", "Ge", "Ge", "Ge", "Ge", "Ge", "Ge", "Ge", "Ge", "Ge", "Ge", "Ge", "Ge", "Ge", "Ge", "Ge", "Ge", "Ge", "Ge", "Ge", "Ge", "Ge", "Ge", "Ge", "Ge", "Ge", "Ge", "Ge", "Ir", "Ge", "Ge", "Ir", "Ir", "Nb", "Nb", "Ir", "Ir", "Ir", "Ir", "Ir", "Ir", "Nb", "Nb", "Ir", "Ir", "Ir", "Ir", "Nb", "Nb", "Ir", "Ir", "Ir", "Ir", "Ir", "Ir", "Nb", "Nb", "Ir", "Ir"], "cartesian_positions_angstrom": [[-2.008, 6.808, -16.498], [2.011, 6.811, -16.49], [-2.015, 3.947, -16.462], [2.022, 3.945, -16.458], [0.002, 5.344, -15.216], [0.003, 11.084, -15.12], [0.0, 2.523, -15.073], [-0.0, 8.204, -15.038], [1.982, 6.758, -13.813], [-1.974, 6.757, -13.816], [-1.98, 4.056, -13.742], [1.983, 4.057, -13.74], [0.003, 5.432, -12.664], [0.002, 10.387, -12.53], [-1.264, 2.521, -12.028], [1.272, 2.519, -12.028], [0.001, 5.766, -10.157], [0.001, 11.256, -10.09], [-2.054, 7.085, -9.961], [2.057, 7.085, -9.962], [0.001, 4.314, -8.098], [0.001, 9.902, -8.042], [1.98, 2.855, -8.001], [-1.979, 2.854, -8.002], [-2.007, 7.095, -6.02], [2.007, 7.095, -6.02], [-4.013, 5.676, -6.02], [0.0, 5.676, -6.02], [0.0, 9.932, -4.013], [0.0, 4.257, -4.013], [-2.007, 8.514, -4.013], [-2.007, 2.838, -4.013], [-2.007, 7.095, -2.007], [2.007, 7.095, -2.007], [-4.013, 5.676, -2.007], [0.0, 5.676, -2.007], [0.0, 9.932, 0.0], [0.0, 4.257, 0.0], [-2.007, 8.514, 0.0], [-2.007, 2.838, 0.0], [-2.007, 7.095, 2.007], [2.007, 7.095, 2.007], [-4.013, 5.676, 2.007], [0.0, 5.676, 2.007], [0.0, 9.932, 4.013], [0.0, 4.257, 4.013], [-2.007, 8.514, 4.013], [-2.007, 2.838, 4.013], [-2.007, 7.095, 6.02], [2.007, 7.095, 6.02], [-4.013, 5.676, 6.02], [0.0, 5.676, 6.02], [2.006, 2.936, 7.886], [-2.008, 2.84, 8.044], [-0.009, 4.306, 8.087], [0.006, 9.981, 8.088], [-1.996, 7.621, 10.049], [2.007, 7.14, 10.094], [3.84, 5.483, 10.326], [0.174, 5.482, 10.327], [-2.007, 5.758, 11.44], [2.008, 3.722, 11.674], [-2.005, 3.28, 11.716], [0.02, 10.088, 12.772], [-0.018, 4.413, 12.772], [0.043, 1.503, 12.874], [-0.039, 7.179, 12.875], [2.006, 5.843, 14.09], [2.005, 2.936, 14.124], [-2.006, 5.84, 14.146], [-2.006, 2.936, 14.171], [-0.001, 7.226, 15.493], [0.0, 1.55, 15.495], [-0.002, 10.061, 15.536], [0.004, 4.385, 15.538], [2.006, 5.798, 16.851], [-2.007, 5.791, 16.877], [2.006, 2.97, 16.871], [-2.005, 2.969, 16.881], [-0.0, 1.544, 18.267], [-0.001, 7.222, 18.262], [0.0, 4.384, 18.242], [-0.0, 10.06, 18.231], [2.003, 2.956, 19.592], [-2.005, 2.959, 19.599], [-2.004, 5.808, 19.598], [2.004, 5.811, 19.581], [-0.002, 10.057, 20.948], [-0.001, 4.379, 20.984], [-0.001, 1.549, 21.001], [0.0, 7.229, 20.993]]}, "structure_relaxed_in_r2scan": {"lattice_angstrom": [[4.013, 5.676, 0.0], [-4.013, 5.676, 0.0], [0.002, 4.67, 38.721]], "species": ["Ir", "Ir", "Ir", "Ir", "Ir", "Ir", "Nb", "Nb", "Ir", "Ir", "Ir", "Ir", "Ge", "Ge", "Ge", "Ge", "Ge", "Ge", "Ge", "Ge", "Ge", "Ge", "Ge", "Ge", "Ge", "Ge", "Ge", "Ge", "Ge", "Ge", "Ge", "Ge", "Ge", "Ge", "Ge", "Ge", "Ge", "Ge", "Ge", "Ge", "Ge", "Ge", "Ge", "Ge", "Ge", "Ge", "Ge", "Ge", "Ge", "Ge", "Ge", "Ge", "Ge", "Ge", "Ge", "Ge", "Ge", "Ge", "Ge", "Ge", "Ir", "Ge", "Ge", "Ir", "Ir", "Nb", "Nb", "Ir", "Ir", "Ir", "Ir", "Ir", "Ir", "Nb", "Nb", "Ir", "Ir", "Ir", "Ir", "Nb", "Nb", "Ir", "Ir", "Ir", "Ir", "Ir", "Ir", "Nb", "Nb", "Ir", "Ir"], "cartesian_positions_angstrom": [[-2.015, 6.861, -16.461], [2.013, 6.859, -16.456], [-2.01, 3.965, -16.435], [2.01, 3.964, -16.435], [-0.002, 5.398, -15.188], [0.001, 11.128, -15.095], [0.0, 2.525, -15.034], [-0.002, 8.206, -15.024], [1.974, 6.783, -13.795], [-1.974, 6.788, -13.795], [-1.994, 4.1, -13.717], [1.991, 4.099, -13.717], [-0.002, 5.352, -12.605], [-0.002, 10.349, -12.475], [-1.252, 2.543, -11.997], [1.246, 2.543, -11.996], [-0.002, 5.727, -10.123], [-0.002, 11.255, -10.055], [-2.041, 7.084, -9.958], [2.038, 7.085, -9.958], [-0.0, 4.301, -8.072], [-0.001, 9.895, -8.02], [1.981, 2.851, -7.992], [-1.982, 2.851, -7.991], [-2.007, 7.095, -6.02], [2.007, 7.095, -6.02], [-4.013, 5.676, -6.02], [0.0, 5.676, -6.02], [0.0, 9.932, -4.013], [0.0, 4.257, -4.013], [-2.007, 8.514, -4.013], [-2.007, 2.838, -4.013], [-2.007, 7.095, -2.007], [2.007, 7.095, -2.007], [-4.013, 5.676, -2.007], [0.0, 5.676, -2.007], [0.0, 9.932, 0.0], [0.0, 4.257, 0.0], [-2.007, 8.514, 0.0], [-2.007, 2.838, 0.0], [-2.007, 7.095, 2.007], [2.007, 7.095, 2.007], [-4.013, 5.676, 2.007], [0.0, 5.676, 2.007], [0.0, 9.932, 4.013], [0.0, 4.257, 4.013], [-2.007, 8.514, 4.013], [-2.007, 2.838, 4.013], [-2.007, 7.095, 6.02], [2.007, 7.095, 6.02], [-4.013, 5.676, 6.02], [0.0, 5.676, 6.02], [2.006, 2.932, 7.868], [-2.006, 2.839, 8.029], [-0.008, 4.301, 8.083], [0.008, 9.977, 8.083], [-2.006, 7.602, 10.028], [2.007, 7.112, 10.066], [3.854, 5.45, 10.319], [0.161, 5.45, 10.318], [-2.005, 5.744, 11.41], [2.007, 3.635, 11.704], [-2.006, 3.271, 11.69], [0.029, 10.11, 12.742], [-0.028, 4.434, 12.741], [0.005, 1.518, 12.888], [-0.004, 7.194, 12.889], [2.007, 5.867, 14.073], [2.007, 2.966, 14.098], [-2.006, 5.896, 14.106], [-2.005, 2.926, 14.135], [0.005, 7.247, 15.467], [-0.003, 1.574, 15.466], [-0.005, 10.095, 15.531], [0.006, 4.421, 15.533], [2.007, 5.818, 16.853], [-2.005, 5.811, 16.857], [2.006, 3.02, 16.858], [-2.004, 3.03, 16.863], [0.003, 1.569, 18.243], [-0.002, 7.251, 18.241], [-0.002, 4.408, 18.224], [0.003, 10.086, 18.212], [2.003, 2.975, 19.57], [-2.001, 2.969, 19.571], [-2.004, 5.853, 19.571], [2.004, 5.843, 19.566], [0.001, 10.066, 20.932], [0.0, 4.394, 20.968], [0.001, 1.576, 20.956], [0.0, 7.252, 20.947]]}}, {"contact_face": "(110)", "contact_strains_percent": [2.9, 2.9], "area_angstrom2": 68.3, "formula": "Ge74Ir52Nb15", "electron_barrier_eV": 0.63, "hole_barrier_eV": 0.03, "interface_energy_J_per_m2": 1.2, "rough_electron_barriers_at_the_semiconductors_upper_and_lower_faces_from_the_field_in_its_middle_eV": [0.56, 0.69], "k_mesh": [4, 4, 1], "largest_force_eV_per_angstrom": 0.046, "relaxation_settled": true, "thickest_mixed_layer_angstrom": 0.4, "contact_atoms": 67, "contact_atoms_over_3.6_angstrom_from_the_semiconductors": 43, "structure_from_the_learned_potential": {"lattice_angstrom": [[4.013, 5.676, 0.0], [-8.027, 5.676, 0.0], [1.817, -3.568, 39.473]], "species": ["Ir", "Ir", "Ir", "Ir", "Ir", "Ir", "Ir", "Ir", "Ir", "Nb", "Nb", "Nb", "Ir", "Ir", "Ir", "Ir", "Ir", "Ir", "Ge", "Ge", "Ge", "Ir", "Ge", "Ge", "Ge", "Ge", "Ge", "Ge", "Ge", "Ge", "Ge", "Ge", "Ge", "Ge", "Ge", "Ge", "Ge", "Ge", "Ge", "Ge", "Ge", "Ge", "Ge", "Ge", "Ge", "Ge", "Ge", "Ge", "Ge", "Ge", "Ge", "Ge", "Ge", "Ge", "Ge", "Ge", "Ge", "Ge", "Ge", "Ge", "Ge", "Ge", "Ge", "Ge", "Ge", "Ge", "Ge", "Ge", "Ge", "Ge", "Ge", "Ge", "Ge", "Ge", "Ge", "Ge", "Ge", "Ge", "Ge", "Ge", "Ge", "Ge", "Ge", "Ge", "Ge", "Ge", "Ge", "Ge", "Ge", "Ge", "Ge", "Ge", "Ge", "Ir", "Ir", "Ir", "Ir", "Ir", "Ir", "Nb", "Nb", "Ir", "Ir", "Ir", "Nb", "Ir", "Ir", "Ir", "Ir", "Ir", "Ir", "Nb", "Nb", "Nb", "Ir", "Ir", "Ir", "Ir", "Ir", "Ir", "Ir", "Ir", "Ir", "Nb", "Nb", "Nb", "Ir", "Ir", "Ir", "Ir", "Ir", "Ir", "Ir", "Ir", "Ir", "Nb", "Nb", "Nb", "Ir", "Ir", "Ir"], "cartesian_positions_angstrom": [[-1.846, 1.548, -16.546], [-0.507, 6.29, -16.533], [0.848, 2.49, -16.533], [-3.186, 5.344, -16.534], [-5.834, 4.398, -16.528], [-4.54, 9.114, -16.514], [-7.833, 5.8, -15.258], [-1.201, 3.898, -15.268], [-2.528, 7.724, -15.233], [-3.853, 3.012, -15.165], [1.488, 4.862, -15.144], [-5.172, 6.732, -15.118], [-1.778, 1.497, -13.855], [-0.494, 6.415, -13.817], [-3.058, 5.367, -13.822], [0.803, 2.427, -13.809], [-5.91, 4.365, -13.8], [-4.513, 9.145, -13.753], [-0.979, 4.047, -12.815], [-7.94, 5.735, -12.702], [-2.574, 7.698, -12.691], [1.356, 4.882, -12.426], [0.742, 7.792, -12.07], [-4.339, 4.423, -11.995], [-5.792, 8.356, -11.865], [-1.994, 7.001, -10.238], [0.084, 5.497, -10.232], [-0.011, 0.144, -10.165], [-2.086, 1.451, -9.928], [-4.004, 5.616, -9.89], [-5.952, 7.064, -9.832], [-2.023, 8.431, -8.134], [-3.978, 9.977, -8.13], [-0.01, 4.277, -8.061], [2.027, 2.915, -7.964], [-2.012, 2.871, -7.965], [-4.048, 4.187, -7.95], [-2.007, 7.095, -6.02], [-6.02, 7.095, -6.02], [2.007, 7.095, -6.02], [-4.013, 5.676, -6.02], [-8.027, 5.676, -6.02], [0.0, 5.676, -6.02], [-4.013, 4.257, -4.013], [-4.013, 9.932, -4.013], [0.0, 4.257, -4.013], [-2.007, 8.514, -4.013], [-6.02, 8.514, -4.013], [-2.007, 2.838, -4.013], [-2.007, 7.095, -2.007], [-6.02, 7.095, -2.007], [2.007, 7.095, -2.007], [-4.013, 5.676, -2.007], [-8.027, 5.676, -2.007], [0.0, 5.676, -2.007], [-4.013, 4.257, 0.0], [-4.013, 9.932, 0.0], [0.0, 4.257, 0.0], [-2.007, 8.514, 0.0], [-6.02, 8.514, 0.0], [-2.007, 2.838, 0.0], [-2.007, 7.095, 2.007], [-6.02, 7.095, 2.007], [2.007, 7.095, 2.007], [-4.013, 5.676, 2.007], [-8.027, 5.676, 2.007], [0.0, 5.676, 2.007], [-4.013, 4.257, 4.013], [-4.013, 9.932, 4.013], [0.0, 4.257, 4.013], [-2.007, 8.514, 4.013], [-6.02, 8.514, 4.013], [-2.007, 2.838, 4.013], [-2.007, 7.095, 6.02], [-6.02, 7.095, 6.02], [2.007, 7.095, 6.02], [-4.013, 5.676, 6.02], [-8.027, 5.676, 6.02], [0.0, 5.676, 6.02], [-3.986, 9.928, 7.935], [-2.106, 2.843, 8.043], [-4.108, 4.276, 8.023], [2.056, 2.848, 7.933], [-2.022, 8.421, 8.223], [0.012, 4.192, 8.073], [-0.753, -0.48, 10.102], [-2.62, 1.38, 10.047], [-4.207, 5.554, 10.158], [-5.078, 7.938, 10.195], [0.624, 4.572, 10.51], [-1.691, 3.829, 10.982], [-1.844, 7.976, 10.861], [-6.818, 6.195, 11.035], [-4.026, 9.282, 11.988], [-0.049, 6.524, 11.982], [1.276, 2.726, 12.064], [-2.7, 5.682, 12.046], [-5.392, 4.51, 12.07], [-1.307, 1.735, 12.101], [-3.336, 3.185, 13.407], [-4.72, 6.985, 13.411], [-2.031, 7.915, 13.469], [-0.664, 4.163, 13.424], [-7.398, 6.001, 13.461], [2.001, 5.067, 13.389], [-2.716, 5.546, 14.756], [-4.045, 9.335, 14.739], [-0.004, 6.495, 14.724], [-5.355, 4.605, 14.771], [1.311, 2.724, 14.758], [-1.355, 1.761, 14.777], [-7.37, 6.024, 16.151], [-0.706, 4.136, 16.122], [-2.029, 7.916, 16.133], [-4.713, 6.973, 16.096], [1.981, 5.079, 16.093], [-3.365, 3.185, 16.102], [-4.037, 9.333, 17.48], [-1.362, 1.765, 17.494], [-2.701, 5.549, 17.493], [-5.368, 4.602, 17.496], [1.318, 2.718, 17.49], [-0.02, 6.496, 17.479], [1.98, 5.083, 18.845], [-3.365, 3.185, 18.856], [-4.708, 6.975, 18.854], [-7.384, 6.026, 18.848], [-0.694, 4.136, 18.845], [-2.03, 7.916, 18.845], [1.315, 2.721, 20.215], [-0.016, 6.497, 20.206], [-5.366, 4.602, 20.213], [-4.041, 9.333, 20.206], [-1.365, 1.768, 20.214], [-2.704, 5.548, 20.219], [-0.701, 4.141, 21.563], [-2.043, 7.917, 21.558], [-7.366, 6.031, 21.546], [1.986, 5.084, 21.599], [-3.37, 3.186, 21.612], [-4.713, 6.973, 21.571]]}, "structure_relaxed_in_r2scan": {"lattice_angstrom": [[4.013, 5.676, 0.0], [-8.027, 5.676, 0.0], [1.833, -3.585, 39.423]], "species": ["Ir", "Ir", "Ir", "Ir", "Ir", "Ir", "Ir", "Ir", "Ir", "Nb", "Nb", "Nb", "Ir", "Ir", "Ir", "Ir", "Ir", "Ir", "Ge", "Ge", "Ge", "Ir", "Ge", "Ge", "Ge", "Ge", "Ge", "Ge", "Ge", "Ge", "Ge", "Ge", "Ge", "Ge", "Ge", "Ge", "Ge", "Ge", "Ge", "Ge", "Ge", "Ge", "Ge", "Ge", "Ge", "Ge", "Ge", "Ge", "Ge", "Ge", "Ge", "Ge", "Ge", "Ge", "Ge", "Ge", "Ge", "Ge", "Ge", "Ge", "Ge", "Ge", "Ge", "Ge", "Ge", "Ge", "Ge", "Ge", "Ge", "Ge", "Ge", "Ge", "Ge", "Ge", "Ge", "Ge", "Ge", "Ge", "Ge", "Ge", "Ge", "Ge", "Ge", "Ge", "Ge", "Ge", "Ge", "Ge", "Ge", "Ge", "Ge", "Ge", "Ge", "Ir", "Ir", "Ir", "Ir", "Ir", "Ir", "Nb", "Nb", "Ir", "Ir", "Ir", "Nb", "Ir", "Ir", "Ir", "Ir", "Ir", "Ir", "Nb", "Nb", "Nb", "Ir", "Ir", "Ir", "Ir", "Ir", "Ir", "Ir", "Ir", "Ir", "Nb", "Nb", "Nb", "Ir", "Ir", "Ir", "Ir", "Ir", "Ir", "Ir", "Ir", "Ir", "Nb", "Nb", "Nb", "Ir", "Ir", "Ir"], "cartesian_positions_angstrom": [[-1.877, 1.545, -16.542], [-0.511, 6.299, -16.534], [0.858, 2.486, -16.536], [-3.199, 5.335, -16.516], [-5.839, 4.395, -16.507], [-4.556, 9.106, -16.517], [-7.852, 5.81, -15.252], [-1.206, 3.875, -15.268], [-2.536, 7.721, -15.217], [-3.857, 2.994, -15.181], [1.477, 4.868, -15.14], [-5.184, 6.719, -15.152], [-1.786, 1.456, -13.857], [-0.496, 6.428, -13.828], [-3.032, 5.362, -13.8], [0.81, 2.426, -13.824], [-5.956, 4.367, -13.783], [-4.556, 9.149, -13.771], [-1.005, 4.029, -12.814], [-7.877, 5.714, -12.649], [-2.578, 7.708, -12.639], [1.288, 4.884, -12.384], [0.773, 7.775, -12.034], [-4.35, 4.402, -11.997], [-5.814, 8.39, -11.833], [-1.988, 7.007, -10.207], [0.101, 5.511, -10.178], [-0.005, 0.137, -10.124], [-2.06, 1.454, -9.895], [-4.006, 5.604, -9.894], [-5.944, 7.066, -9.827], [-2.032, 8.431, -8.115], [-3.986, 9.971, -8.103], [-0.012, 4.262, -8.042], [2.025, 2.91, -7.954], [-2.025, 2.881, -7.948], [-4.058, 4.19, -7.944], [-2.007, 7.095, -6.02], [-6.02, 7.095, -6.02], [2.007, 7.095, -6.02], [-4.013, 5.676, -6.02], [-8.027, 5.676, -6.02], [0.0, 5.676, -6.02], [-4.013, 4.257, -4.013], [-4.013, 9.932, -4.013], [0.0, 4.257, -4.013], [-2.007, 8.514, -4.013], [-6.02, 8.514, -4.013], [-2.007, 2.838, -4.013], [-2.007, 7.095, -2.007], [-6.02, 7.095, -2.007], [2.007, 7.095, -2.007], [-4.013, 5.676, -2.007], [-8.027, 5.676, -2.007], [0.0, 5.676, -2.007], [-4.013, 4.257, 0.0], [-4.013, 9.932, 0.0], [0.0, 4.257, 0.0], [-2.007, 8.514, 0.0], [-6.02, 8.514, 0.0], [-2.007, 2.838, 0.0], [-2.007, 7.095, 2.007], [-6.02, 7.095, 2.007], [2.007, 7.095, 2.007], [-4.013, 5.676, 2.007], [-8.027, 5.676, 2.007], [0.0, 5.676, 2.007], [-4.013, 4.257, 4.013], [-4.013, 9.932, 4.013], [0.0, 4.257, 4.013], [-2.007, 8.514, 4.013], [-6.02, 8.514, 4.013], [-2.007, 2.838, 4.013], [-2.007, 7.095, 6.02], [-6.02, 7.095, 6.02], [2.007, 7.095, 6.02], [-4.013, 5.676, 6.02], [-8.027, 5.676, 6.02], [0.0, 5.676, 6.02], [-3.992, 9.988, 7.964], [-2.134, 2.815, 8.03], [-4.107, 4.282, 8.02], [2.074, 2.89, 7.928], [-2.036, 8.441, 8.205], [-0.0, 4.163, 8.054], [-0.725, -0.383, 10.177], [-2.654, 1.369, 10.048], [-4.204, 5.556, 10.137], [-5.06, 7.954, 10.175], [0.625, 4.559, 10.464], [-1.676, 3.835, 11.035], [-1.846, 7.949, 10.811], [-6.712, 6.177, 11.021], [-4.021, 9.292, 11.988], [-0.057, 6.497, 11.988], [1.269, 2.725, 12.046], [-2.706, 5.716, 12.021], [-5.375, 4.438, 12.048], [-1.283, 1.69, 12.065], [-3.346, 3.151, 13.403], [-4.706, 6.971, 13.405], [-2.041, 7.892, 13.457], [-0.653, 4.128, 13.426], [-7.393, 5.984, 13.451], [2.011, 5.045, 13.349], [-2.719, 5.517, 14.742], [-4.052, 9.31, 14.723], [-0.0, 6.474, 14.715], [-5.345, 4.598, 14.748], [1.324, 2.713, 14.739], [-1.36, 1.722, 14.742], [-7.36, 6.004, 16.11], [-0.704, 4.112, 16.092], [-2.021, 7.898, 16.089], [-4.708, 6.955, 16.08], [1.981, 5.06, 16.075], [-3.353, 3.16, 16.072], [-4.042, 9.318, 17.452], [-1.36, 1.747, 17.46], [-2.695, 5.528, 17.46], [-5.365, 4.585, 17.46], [1.327, 2.701, 17.459], [-0.014, 6.475, 17.453], [1.988, 5.065, 18.809], [-3.36, 3.164, 18.82], [-4.696, 6.956, 18.829], [-7.378, 6.008, 18.817], [-0.686, 4.11, 18.814], [-2.025, 7.898, 18.816], [1.328, 2.7, 20.182], [-0.015, 6.479, 20.177], [-5.367, 4.588, 20.178], [-4.033, 9.318, 20.173], [-1.36, 1.751, 20.181], [-2.695, 5.528, 20.181], [-0.694, 4.122, 21.545], [-2.026, 7.896, 21.533], [-7.359, 6.011, 21.502], [1.987, 5.068, 21.555], [-3.353, 3.167, 21.558], [-4.702, 6.951, 21.541]]}}], "notes_on_the_results": {"notes": ["at electron barriers under 0.28 eV the Fermi level is inside r²SCAN's own conduction band, whose electrons may hold the barrier up", "at hole barriers under 0.02 eV the Fermi level is inside r²SCAN's own valence band, whose holes may hold the barrier up", "the search could add or remove atoms at the chemical potentials given, as if from a reservoir, and the interface energy includes what that gained; had the two crystals been their only source, with pure elements left over, the same cells would give 1.28 J/m², or less if those elements reacted in turn"]}, "run_times": ["structure search with the learned potential PET-MAD, 4 runs (91 to 196 atoms): 557 to 1,231 s each on 16 vCPUs (AMD EPYC).", "r²SCAN relaxation in our DFT code, 2 runs (188 to 196 atoms): 172 to 301 s each on 60 vCPUs (AMD EPYC).", "r²SCAN single point in our DFT code (196 atoms): 556 s on 60 vCPUs (AMD EPYC).", "r²SCAN single point in our DFT code, 2 runs (141 to 188 atoms): 215 s each on 60 vCPUs (AMD EPYC).", "r²SCAN relaxation in our DFT code, 2 runs (91 to 141 atoms): 115 to 195 s each on 16 vCPUs (AMD EPYC).", "r²SCAN single point in our DFT code (91 atoms): 132 s on 16 vCPUs (AMD EPYC)."]}